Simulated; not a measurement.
{"formula": "SrBi2Ta2O9", "space_group": "I4/mmm", "property": "vacancy", "of": {"defect": "O vacancy", "site": ["O", "4d", 0, 0.5, 0.25], "charge": 0}, "method": {"name": "r²SCAN supercell, relaxed in a fixed cell", "program": "dft", "known_error": "In 25 pure metals the vacancy's energy was 0.3 eV from the measured one on average and up to 1.1 eV off, and O's in twelve oxides 0.8 eV and up to 1.9; no alloy or metallic compound was checked, and of magnetic compounds only two oxides, whose O vacancies were 0.3 and 0.9 eV too high."}, "notes": ["It is in a supercell of 126 atoms that repeats every 11.7 Å.", "In the compound the chemical potential of O is at most its element's, and wherever it is lower, the vacancy costs less by as much.", "Only the neutral defect was calculated, though in a crystal with a gap a charged one may cost less.", "An element's sites are numbered in the order in which the structure lists them.", "The values leave out spin–orbit coupling.", "The remaining notes are on the crystal's structure and ground state.", "A real form can lie above another if it is made at high pressure or temperature. DFT can also misrank two forms, as r²SCAN puts rutile above anatase, and hcp Co above bcc.", "With spin–orbit coupling a gap in r²SCAN is usually too narrow, so it needn't be nearer the real one than the gap without."], "values": {"formation_energy_with_its_atom_put_in_its_element_eV": 4.31, "the_same_with_no_atom_moved_eV": 4.39, "element_as": "O₂ molecules", "change_of_net_moment_muB": 0.0}, "structure": {"cell": {"a": 3.905, "c": 24.673}, "sites": [["Sr", "2a", 0, 0, 0], ["Bi", "4e", 0, 0, 0.2005], ["Ta", "4e", 0, 0, 0.4138], ["O", "2b", 0, 0, 0.5], ["O", "4d", 0, 0.5, 0.25], ["O", "4e", 0, 0, 0.3377], ["O", "8g", 0, 0.5, 0.0774]], "relaxed_in": "r²SCAN", "starting_structure": "a calculated one from the Materials Project"}, "ground_state": {"method": "r²SCAN", "program": "dft", "energy_above_hull_meV_per_atom": 21, "magnetic_order": "none"}, "notes_on_the_results": {"notes": ["Of the sites that DFT relaxed, the cheapest is O2.", "Relaxing moves the nearest atoms: 4 Bi by 0.15 Å inwards on average; 4 O by 0.01 Å outwards on average. The distances that shorten by 0.4 Å or more, to under 3.6 Å, are 2 Bi–Bi from 3.90 to 3.49 Å and 2 O–O from 3.90 to 3.15 Å.", "The crystal's gap in r²SCAN is 2.70 eV, and the vacancy leaves 2.0 electrons in it, about 0.5 eV above the valence band.", "The vacancy is set against the supercell relaxed without it, which lies 0.05 eV under the undistorted crystal. A learned potential (PET-OMat) finds the crystal itself ready to distort, as DFT does, so DFT started from the undistorted crystal. Other minima weren't looked for, and one may be lower. Also relaxed: O1, 0.32 eV higher (its largest move is O's 0.37 Å and its highest filled level lies about 2.9 eV above the valence band); O3, 0.76 eV higher (its largest move is O's 0.33 Å and its highest filled level lies about 1.7 eV above the valence band); O4, 0.97 eV higher (its largest move is O's 0.48 Å, its shortest new contact is Bi–O at 2.44 Å and its highest filled level lies about 2.0 eV above the valence band).", "The remaining notes are on the crystal's structure and ground state.", "The crystal lies 21 meV per atom above another structure of this formula, a measured one (COD 1525918) in space group Cmc2_1.", "Without spin–orbit coupling, a wide gap in r²SCAN of an oxide of Bi is typically within about 10% of the measured edge of absorption."]}, "run_times": {"this_property": ["The learned potential PET-OMat, relaxations of a supercell with a vacancy (125 atoms, 4 defect positions): 2.4 min on 16 vCPUs (Intel Xeon).", "r²SCAN relaxation in a fixed cell, 4 runs (125 atoms, 9 k-points): from 67 s (12 steps) to 2.9 min (9 steps) on 16 vCPUs, summing to 9.2 min.", "r²SCAN relaxation in a fixed cell (126 atoms, 9 k-points, 9 steps): 6.2 min on 4 vCPUs (Intel Xeon Platinum 8488C).", "r²SCAN single point (125 atoms, 9 k-points, spin-polarised): 5 s on one H100 GPU.", "r²SCAN single point, 8 runs: from 40 s (126 atoms, 16 k-points) to 1.9 min (125 atoms, 9 k-points, spin-polarised) on 16 vCPUs (AMD EPYC), summing to 9.3 min.", "r²SCAN single point, 4 runs: from 8 s (14 atoms, 144 k-points) to 3.8 min (125 atoms, 9 k-points, spin-polarised) on 4 vCPUs, summing to 6.7 min.", "Together these used 6.5 vCPU-hours and 5 s of an H100.", "Its runs, timed or not, include those on the perfect crystal, but not any shared ones behind its element's energy."]}}